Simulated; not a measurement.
{"material": "amorphous Si₄₇Y₂₁Al₂₀Ge₁₂ oxide", "family": "silicate glasses and oxynitrides", "design": {"base": "Si", "second": "Al", "second_percent": 20, "third": "Ge", "third_percent": 12, "fourth": "Y", "fourth_percent": 21, "nitrogen": 0}, "nominal_atomic_percent": {"Al": 7.16, "Ge": 4.29, "O": 64.22, "Si": 16.82, "Y": 7.51}, "method": "One cell of this glass, which learned potentials quenched from the melt and DFT then relaxed. One cell's values scatter about the glass's. Springs kept the hot anions from pairing. So fast a quench leaves more disorder than a real glass has, and the composition may really crystallise or unmix. VASP then calculated the cells in r²SCAN+rVV10 at one k-point, without spin. A cell counts as relaxed if no force is over 0.15 eV/Å. A learned potential proposes how the ions follow a strain or a field, and directions in which it slides are pinned. That can leave one cell's modulus a fifth too high. The moduli are Voigt's averages, an upper bound. Neighbours are counted within 1.32 times the cation's usual distance to its three nearest anions, and their means are over the cations. The mean bond length averages each kind of bond's median. The formation energy is from the elements' crystals and molecules, whose runs had their own cutoff and k-meshes, with no correction. The electrons' responses are plain r²SCAN's. The spectrum is of independent electrons on a finer mesh, with the empty bands raised by HSE06's shift. Tauc's line is fitted where α is 30,000 to 200,000 per cm, and no gap is given where it ends well below the cells' lowest transitions. The index is at 633 nm, from ε∞ in a finite field, with that spectrum's dispersion.", "check_against_measurements": {"summary": "Against measurements on dense films and bulk glasses of oxides and oxynitrides, this method's mean error, and its root-mean-square error in a change, were: density 1% low and 5% (45 cases); Young's modulus 18% low and 21% (29 cases); index 1% high and 3% (34 cases); dielectric constant κ 3% low and 37% (76 cases); Tauc gap 13% low and 23% (31 cases, and 1 with no value). Over amorphous materials of all sorts, they were 1% high and 2% for 50 bond lengths, and 1% high and 13% for 53 coordination numbers. No formation energy or thermal conductivity was compared.", "properties": {"density": {"bar": "met", "least_change_taken_as_resolved": "12%"}, "Young's modulus": {"bar": "missed, with an error in a change of 21% (23% among films), against a bar of 11% and 64% for predicting no change", "least_change_taken_as_resolved": "26%"}, "refractive index": {"bar": "missed, with an error in a change of 4.1% among films, against a bar of 3.5% and 19% for predicting no change", "least_change_taken_as_resolved": "7%"}, "dielectric constant κ": {"bar": "missed, with an error in a change of 37% (45% among films), against a bar of 15% and 90% for predicting no change", "least_change_taken_as_resolved": "45%"}, "Tauc gap": {"bar": "missed, with an error in a change of 23%, against a bar of 9% and 39% for predicting no change", "least_change_taken_as_resolved": "26%"}, "mean bond length": {"bar": "missed, with an error in a change of 2.7% among films, against a bar of 2% and 22% for predicting no change", "least_change_taken_as_resolved": "4%"}, "mean coordination number": {"bar": "missed, with an error in a change of 13% (15% among films), against a bar of 10% and 69% for predicting no change", "least_change_taken_as_resolved": "17%"}}}, "atoms_in_the_cell": {"Al": 7, "Ge": 5, "O": 63, "Si": 16, "Y": 7}, "density_g_per_cm3": 3.443, "youngs_modulus_gpa": 71.284, "mean_coordination": 4.543, "mean_bond_length_angstrom": 1.862, "formation_energy_ev_per_atom": -2.981, "static_dielectric_constant": 8.008, "refractive_index": 1.677, "tauc_gap_ev": 5.475, "bulk_modulus_gpa": 63.985, "shear_modulus_gpa": 27.118, "electronic_dielectric_constant": 2.763, "hse06_gap_between_levels_at_gamma_ev": 4.802, "failures": [], "structure_from_the_learned_potential": {"cubic_cell_side_angstrom": 10.852, "positions_angstrom": {"Al": [[0.812, 1.516, 8.266], [3.365, 1.442, 6.544], [4.759, 10.321, 4.34], [8.867, 7.051, 4.188], [4.31, 5.419, 3.543], [2.569, 9.398, 5.999], [10.12, 9.329, 7.385]], "Ge": [[7.304, 9.049, 5.937], [2.66, 4.779, 9.188], [2.773, 6.524, 0.942], [9.386, 0.956, 6.262], [5.801, 4.397, 8.773]], "O": [[10.632, 0.278, 7.438], [4.316, 9.889, 2.564], [6.877, 4.263, 7.433], [3.94, 7.53, 0.238], [8.975, 9.128, 8.705], [4.41, 10.098, 9.919], [5.073, 1.143, 3.812], [10.256, 9.826, 3.047], [10.779, 0.18, 0.633], [10.571, 6.579, 9.698], [4.076, 2.771, 5.724], [4.086, 4.148, 8.394], [3.412, 0.032, 5.511], [0.661, 8.986, 9.954], [6.654, 1.584, 0.988], [4.015, 1.177, 8.119], [0.967, 2.683, 0.83], [9.44, 4.542, 8.142], [9.996, 4.299, 10.651], [6.559, 3.468, 10.052], [8.855, 10.061, 6.18], [6.583, 3.11, 4.684], [2.377, 9.929, 0.753], [1.146, 7.128, 0.978], [0.125, 7.836, 7.42], [8.558, 2.18, 7.207], [2.683, 4.954, 0.061], [5.792, 6.185, 3.303], [10.599, 7.467, 4.179], [1.031, 5.306, 6.704], [9.683, 8.207, 0.874], [6.579, 9.272, 7.567], [1.854, 0.425, 9.442], [8.956, 4.305, 5.607], [10.436, 1.983, 9.491], [4.455, 2.928, 0.706], [3.004, 9.556, 7.826], [7.201, 10.804, 9.771], [6.643, 8.319, 9.95], [6.736, 4.131, 1.785], [4.855, 7.027, 7.104], [9.221, 2.224, 1.968], [8.35, 5.592, 3.203], [2.351, 7.568, 6.342], [0.854, 9.598, 5.42], [5.608, 6.004, 9.577], [2.309, 6.453, 8.639], [3.001, 5.668, 2.433], [6.922, 6.668, 1.07], [8.055, 7.517, 5.701], [1.726, 2.074, 6.865], [2.301, 0.828, 2.626], [3.636, 5.75, 5.102], [8.064, 10.204, 1.409], [6.39, 9.921, 4.818], [8.111, 6.045, 9.71], [4.303, 3.677, 3.465], [1.868, 9.025, 3.162], [9.724, 1.552, 4.703], [4.026, 8.573, 5.045], [8.185, 8.209, 3.072], [1.376, 3.563, 9.139], [1.237, 3.191, 3.643]], "Si": [[0.281, 3.183, 10.359], [3.425, 10.772, 8.858], [6.025, 3.041, 0.712], [5.11, 2.6, 4.433], [0.056, 7.72, 10.801], [9.033, 9.116, 2.093], [6.959, 5.681, 2.348], [2.72, 10.159, 2.324], [1.272, 6.751, 7.286], [9.532, 5.361, 9.508], [7.442, 9.462, 8.948], [3.911, 7.157, 5.853], [1.124, 10.351, 10.705], [0.449, 8.9, 3.991], [8.439, 3.855, 7.026], [6.855, 6.743, 10.349]], "Y": [[0.143, 1.375, 2.791], [4.331, 7.968, 8.975], [2.733, 3.221, 1.926], [2.03, 3.903, 5.435], [8.756, 1.127, 0.178], [8.425, 3.328, 3.74], [5.883, 10.415, 0.823]]}}, "structure_relaxed_by_dft": {"cubic_cell_side_angstrom": 10.827, "positions_angstrom": {"Al": [[0.81, 1.556, 8.258], [3.349, 1.452, 6.517], [4.749, 10.283, 4.335], [8.855, 7.0, 4.207], [4.308, 5.41, 3.53], [2.559, 9.379, 5.996], [10.098, 9.321, 7.41]], "Ge": [[7.29, 9.013, 5.929], [2.631, 4.765, 9.154], [2.755, 6.515, 0.938], [9.373, 0.942, 6.246], [5.783, 4.393, 8.734]], "O": [[10.621, 0.285, 7.435], [4.312, 9.841, 2.564], [6.861, 4.275, 7.391], [3.94, 7.514, 0.245], [8.949, 9.115, 8.719], [4.399, 10.089, 9.901], [5.057, 1.13, 3.79], [10.235, 9.779, 3.035], [10.748, 0.167, 0.64], [10.556, 6.557, 9.663], [4.073, 2.769, 5.695], [4.062, 4.14, 8.354], [3.405, 0.035, 5.497], [0.65, 8.971, 9.909], [6.624, 1.59, 0.992], [4.004, 1.194, 8.092], [0.961, 2.66, 0.839], [9.418, 4.509, 8.124], [9.962, 4.299, 10.639], [6.563, 3.462, 10.004], [8.845, 10.021, 6.18], [6.592, 3.082, 4.672], [2.374, 9.891, 0.74], [1.134, 7.136, 0.978], [0.123, 7.829, 7.394], [8.527, 2.178, 7.165], [2.627, 4.945, 0.057], [5.793, 6.175, 3.304], [10.586, 7.424, 4.185], [1.066, 5.273, 6.765], [9.633, 8.179, 0.861], [6.553, 9.269, 7.552], [1.851, 0.446, 9.428], [8.963, 4.323, 5.581], [10.381, 1.972, 9.482], [4.435, 2.97, 0.663], [2.98, 9.549, 7.812], [7.169, 10.802, 9.757], [6.614, 8.311, 9.927], [6.721, 4.133, 1.762], [4.859, 7.004, 7.096], [9.211, 2.217, 1.96], [8.348, 5.569, 3.185], [2.357, 7.547, 6.334], [0.867, 9.585, 5.389], [5.581, 5.987, 9.566], [2.311, 6.469, 8.65], [2.996, 5.661, 2.431], [6.921, 6.668, 1.067], [8.03, 7.468, 5.714], [1.712, 2.083, 6.834], [2.313, 0.812, 2.609], [3.63, 5.735, 5.088], [8.028, 10.173, 1.431], [6.388, 9.902, 4.81], [8.088, 6.045, 9.664], [4.319, 3.671, 3.435], [1.872, 8.972, 3.14], [9.709, 1.532, 4.681], [4.024, 8.557, 5.034], [8.173, 8.168, 3.097], [1.36, 3.516, 9.118], [1.233, 3.177, 3.633]], "Si": [[0.259, 3.167, 10.353], [3.417, 10.765, 8.84], [6.011, 3.049, 0.69], [5.111, 2.59, 4.41], [0.042, 7.707, 10.765], [9.001, 9.077, 2.098], [6.955, 5.676, 2.339], [2.719, 10.112, 2.311], [1.277, 6.748, 7.296], [9.504, 5.347, 9.478], [7.41, 9.455, 8.936], [3.916, 7.139, 5.842], [1.119, 10.331, 10.673], [0.456, 8.859, 3.979], [8.419, 3.853, 6.99], [6.835, 6.735, 10.321]], "Y": [[0.156, 1.357, 2.787], [4.315, 7.952, 8.963], [2.726, 3.217, 1.914], [2.018, 3.913, 5.414], [8.726, 1.115, 0.181], [8.434, 3.314, 3.717], [5.86, 10.393, 0.839]]}}, "run_times": ["melt and quench on the learned potential PET-MAD-S 1.6 (with VASP's single points, to correct its pressure), 6 runs (98 to 103 atoms): 3,943 to 10,395 s each on 4 vCPUs (AMD EPYC, Intel Xeon).", "r²SCAN+rVV10 relaxation in VASP, 6 runs (98 to 103 atoms): 509 to 1,114 s each on 16 vCPUs (AMD EPYC, Intel Xeon).", "r²SCAN response to a field in VASP, 4 runs (98 to 103 atoms): 2,013 to 3,446 s each on 16 vCPUs (AMD EPYC).", "r²SCAN+rVV10 force constants in VASP, 4 runs (98 to 103 atoms): 958 to 1,569 s each on 16 vCPUs (AMD EPYC, Intel Xeon).", "r²SCAN+rVV10 elastic constants in VASP, 6 runs (98 to 103 atoms): 1,309 to 3,438 s each on 16 vCPUs (AMD EPYC, Intel Xeon).", "HSE06 levels in VASP, 4 runs (98 to 103 atoms): 215 to 365 s each on 16 vCPUs (AMD EPYC).", "r²SCAN optical spectrum in VASP, 4 runs (98 to 103 atoms): 585 to 1,082 s each on 16 vCPUs (AMD EPYC, Intel Xeon)."]}